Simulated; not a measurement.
{"formula": "GaN", "space_group": "P6_3mc", "property": "the elastic constants, and the bulk, shear and Young's moduli", "method": {"name": "small strains, starting from the crystal as relaxed in r²SCAN+D3", "program": "our DFT code", "run_in": "r²SCAN+D3", "as_run": ["Our DFT code strained the relaxed crystal, in r²SCAN+D3."], "in_general": "The cell is strained slightly along each independent direction, its atoms are relaxed, and the elastic constants are read from the stresses, in the ground state's own method and magnetic order. The moduli are Hill's means for a dense polycrystal at 0 K. They say how a perfect crystal gives at first, and nothing of when it yields or breaks. Our DFT code, VASP or ABINIT gives the forces and stresses, and our own scripts fit the constants to them. Outside our DFT code they also relax the atoms, and they correct VASP's stress for its cutoff."}, "notes": ["Our DFT code strained the relaxed crystal, in r²SCAN+D3."], "structure": {"cell": {"a": 3.174, "c": 5.168}, "sites": [["Ga", "2b", "1/3", "2/3", 0], ["N", "2b", "1/3", "2/3", 0.3768]], "relaxed_in": "r²SCAN+D3", "starting_structure": "a calculated one from the Materials Project"}, "values": {"bulk_modulus_in_GPa": 201, "shear_modulus_in_GPa": 115, "Young's_modulus_in_GPa": 289}, "notes_on_the_results": {"notes": ["Elastic constants in GPa (atoms relaxed under strains of about 1%, x along a and y in the plane of a and b): C₁₁ = 368, C₁₂ = 137, C₁₃ = 98.3, C₃₃ = 407, C₄₄ = 98.2.", "A polycrystal, by Hill's mean: bulk modulus 201 GPa, shear modulus 115 GPa, Young's modulus 289 GPa, Poisson's ratio 0.26."]}, "run_times": {"this_calculation": ["Our DFT code, r²SCAN+D3 relaxation in a fixed cell for the elastic constants, 4 runs (4 atoms, 486 k-points, 3 steps): 6 to 16 s each on 4 vCPUs (Intel Xeon), summing to 43 s."]}}